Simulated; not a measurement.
{"formula": "CdZrCl6", "space_group": "P-31m", "property": "Bader charges", "method": {"name": "r²SCAN+rVV10, with Bader's analysis of the density", "program": "our DFT code", "known_error": "In our tests on over 100 crystals, our DFT code's and VASP's mean charges of an element differed by 0.01 e in the median, and by about 0.3 e at most, in perchlorates, where our DFT code's match a calculation with all the electrons."}, "notes": ["A Bader charge is not an oxidation state: in a salt it's usually smaller, and in an alloy it also counts how the atoms share the space.", "Our own script averages the atoms' charges, and gives any maximum of the density on a bond between two like atoms of a non-metal or metalloid to those atoms.", "The remaining notes are on the crystal's structure and ground state.", "The gap of a halide in r²SCAN+rVV10 is typically 25 to 35% too narrow, by our tests."], "structure": {"cell": {"a": 6.252, "c": 6.505}, "sites": [["Cd", "1a", 0, 0, 0], ["Zr", "1b", 0, 0, 0.5], ["Cl", "6k", 0.3166, 0, 0.2692]], "relaxed_in": "r²SCAN+rVV10", "starting_structure": "a calculated one from the Alexandria database"}, "values": {"mean_charges_e": {"Cd": 1.2, "Zr": 2.45, "Cl": -0.61}, "mean_basin_volumes_Å3": {"Cd": 16.3, "Zr": 11.6, "Cl": 31.4}}, "ground_state": {"method": "r²SCAN+rVV10", "program": "our DFT code", "energy_above_hull_meV_per_atom": 62, "magnetic_order": "none"}, "notes_on_the_results": {"notes": ["The remaining notes are on the crystal's structure and ground state.", "The crystal's relaxation began in space group C2/m with 8 atoms in the primitive cell, and ended within 0.03 Å of the higher symmetry of space group P-31m."]}, "run_times": {"this_property": ["Our DFT code, r²SCAN+rVV10 single point with Bader charges (8 atoms, 180 k-points): 25 s on 4 vCPUs (Intel Xeon)."]}}